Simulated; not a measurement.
{"formula": "Na4Cu3FeO8", "space_group": "R-3m", "property": "refractive index and optical absorption", "method": {"name": "r²SCAN+U by independent particles, moved to HSE06's gap, without excitons, local fields, phonons or spin–orbit coupling", "program": "dft", "known_error": "We have no test on magnets, and in our tests on 54 other crystals with direct gaps over 1.2 eV, it missed the refractive index measured below the gap by 3% on average."}, "notes": ["The onsets share the error of HSE06's gap. In our tests on 44 magnetic insulators of 3d metals, HSE06 missed the measured gap, mostly an edge of absorption, by 0.7 eV on average, and was usually too wide.", "The remaining notes are on the crystal's structure and ground state.", "r²SCAN+U can choose the wrong magnetic order, or give one to a crystal that really has none."], "caution": "Some of these results are doubtful; see the notes after them.", "values": {"refractive_index_at_long_wavelengths": 2.34, "electronic_permittivity": 5.47, "refractive_index_at_589_nm": 2.67, "refractive_index_at_589_nm_by_polarisation": {"across c": 2.84, "along c": 2.3}, "birefringence_at_long_wavelengths": 0.347, "birefringence_at_589_nm": 0.541, "abbe_number": null, "onset_of_direct_absorption_at_1_per_μm_eV": 2.68, "onset_above_band_gap_eV": 0.66, "onset_of_direct_absorption_at_10_per_μm_eV": 2.85, "direct_absorption_at_589_nm_per_μm": 0, "efficiency_of_an_ideal_solar_cell_0.5_μm_thick_by_direct_absorption_percent": 10.9}, "structure": {"cell": {"a": 5.971, "c": 15.832}, "sites": [["Na", "3a", 0, 0, 0], ["Na", "9e", 0.5, 0, 0], ["Cu", "9d", 0.5, 0, 0.5], ["Fe", "3b", 0, 0, 0.5], ["O", "6c", 0, 0, 0.2325], ["O", "18h", 0.1678, 0.8322, 0.5677]], "relaxed_in": "r²SCAN+U (U = 2.5 eV on Fe)", "starting_structure": "a calculated one, made by putting other elements into a structure from the Materials Project or the Crystallography Open Database and relaxing it with the learned potential PET-OMat"}, "ground_state": {"method": "r²SCAN+U", "program": "dft", "energy_above_hull_meV_per_atom": 38, "magnetic_order": "antiferromagnetic"}, "notes_on_the_results": {"notes": ["Every transition is moved up by 1.21 eV, which makes the least direct gap 2.13 eV, as in HSE06. The band gap in HSE06 is 2.02 eV, and without phonons nothing is absorbed between the two. The calculated cell, of 32 atoms, is nearly 8 copies of a smaller one, whose bands it folds together, so the least direct gap here may be an indirect gap of that smaller cell.", "The transition across r²SCAN+U's least direct gap is forbidden or nearly so: its Kane energy 2|p|²/m is under 0.01 eV. The first transition at that point whose mean Kane energy is 1 eV or more lies 0.76 eV higher.", "Direct absorption that is under 1 per μm, but can still matter in a thick piece, begins at the least direct gap of 2.13 eV.", "Some polarisation reaches 1 per μm at 2.50 eV, and at 2.69 eV all of them do, a spread of 0.18 eV. By axis, it is first reached at 2.69 eV across c and 2.50 eV along c.", "Up to 9 eV, the mean ε₂, smoothed by 0.1 eV, has peaks of 9.9 at 3.4 eV, 6.1 at 4.2 eV and 3.5 at 6.1 eV.", "The mean index rises by 0.4274 from 656 to 486 nm, for an Abbe number of 3.9, which doesn't count, since the crystal absorbs at or near those wavelengths.", "Sunlight (AM1.5G) offers 14.1 mA/cm² above the band gap of 2.02 eV, of which a film 500 nm thick on a mirror, with no reflection at its front, absorbs 6.9 by direct transitions. With only the radiative loss of a perfect absorber with that gap, a film's efficiency would be 10.9%. That is as uncertain as the absorption near the edge.", "The shift exceeds the gap that it corrects, so the strength of the absorption near the edge is uncertain. Where that absorption is strong, the index is uncertain too, even at long wavelengths. In a magnet one shift for all transitions is crude, and those within an ion's own shell, which colour many such crystals, are missing.", "The remaining notes are on the crystal's structure and ground state.", "The crystal has moments on Cu, which has no U, and in our tests on such compounds the gap in r²SCAN+U was typically a third of HSE06's."]}, "run_times": {"this_property": ["HSE06 single point with band energies (32 atoms, 25 k-points, bands at 3 k-points, spin-polarised): 1.8 min on 16 vCPUs (Intel Xeon).", "r²SCAN+U single point with independent-particle optics (32 atoms, 200 k-points, 246 bands, k·p interpolation between the k-points, spin-polarised): 2.9 min on 16 vCPUs (Intel Xeon).", "r²SCAN+U single point with independent-particle optics (32 atoms, 200 k-points, 1 k-point for the optics, 49 empty bands, spin-polarised): 68 s on 16 vCPUs (Intel Xeon).", "Together these used 94 vCPU-minutes."]}}